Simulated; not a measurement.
{"material": "amorphous SiO₂/largely crystalline HfO₂ with an oxide layer of 75% P and 25% In", "family": "dipole layers between amorphous silica and largely crystalline hafnia", "design": {"dopant": "P", "codopant": "In", "share": 25}, "added_cations_1e14_per_cm2": {"In": 1.81, "P": 5.44}, "method": "Learned potentials made this structure. NEP89 quenched the two films, and PET-MAD relaxed them, and then, with every mass set to 25 u, melted the middle of the stack at 5000 K, held it at 3200 K for 4.5 ps, cooled it to 1400 K in 9 ps and then to 100 K, and relaxed it. r²SCAN at 500 eV (PAW, Γ point, dipole correction) then relaxed it for up to 12 steps, towards 0.12 eV/Å. Atoms tagged 0 stayed where the potentials put them, and those tagged 2 moved as one body. The undoped stacks' and crystalline oxides' values were calculated beforehand in the DFT code, with the same PAW files. A threshold shift is the vacuum step of a blank, which is the same stack with a layer of HfO₂, less this stack's. In trials with P alone, no chain of bonds joined the silica to the hafnia in 3 of 16 cells. The shift of such a cell is that of two separate faces with the oxide between them, and not of a bonded gate stack.", "check_against_measurements": "This method missed its check: for six elements, differences between mean shifts were 0.32 V off, where 0.25 was allowed and predicting no change gives 0.44. That supports a large change's direction, and not its size. The other quantities are unchecked. No measured shift was compared for In. No measured shift was compared for P.", "limits": "There is no silicon channel, gate metal or fixed charge, and the layer was put at the interface by hand. The potentials have no explicit long-range electrostatics. PET-MAD's energies favour large dipoles more than r²SCAN's do, so it probably exaggerates differences between layers. The slab's free faces can set its gap. The melt's height is fixed by an assumed volume for each oxide, which the added thickness mostly repeats.", "note": "This is one small glass. Its step scatters from glass to glass by 0.6 to 1.2 V, depending on the layer, so only the mean of many is a prediction. A state's shares are as the DFT code divides it among the atoms, and another division would give other shares.", "zero_of_the_shifts": "The blank only adds HfO₂ to HfO₂, which should shift nothing, yet its vacuum step lies 0.26 ± 0.05 V from that of the stack with no layer, for an unknown cause. So the zero of these shifts is unsure by about that much, and those from the blank were mostly more negative than the measured ones.", "threshold_shift_of_all_cells_V": {"mean": -0.354, "standard_error": 0.098, "cells": 124, "mean_from_the_stack_with_no_layer": -0.081}, "r2SCAN": {"vacuum_step_hafnia_less_silica_eV": -1.585, "slab_gap_eV": 2.881, "highest_filled_state_shares": {"Si": 0.0, "O": 0.96, "Hf": 0.0, "In": 0.01, "P": 0.03}, "lowest_empty_state_shares": {"Si": 0.0, "O": 0.52, "Hf": 0.17, "In": 0.3, "P": 0.02}, "threshold_shift_V": 0.106, "largest_force_left_eV_per_angstrom": 0.175, "dopants": {"In": {"effective_coordination_number": 4.08, "oxygen_bond_angstrom": 2.081, "share_of_its_oxygens_on_Si": 0.0, "share_of_its_oxygens_on_Hf": 0.62}, "P": {"effective_coordination_number": 3.89, "oxygen_bond_angstrom": 1.543, "share_of_its_oxygens_on_Si": 0.13, "share_of_its_oxygens_on_Hf": 0.61}}, "Si_O_Si_bridges": 46, "oxygens_on_one_Si": 4, "O_O_bonds": 0}, "structure_from_the_learned_potentials": {"cell_angstrom": [10.5, 10.5, 30.0], "elements": "Si O Si O O O O O O Si O O Si O O O Si O O O Si O O O Si O O O O O Si O Si Si Si Si Si Si O O O O O Si Si O O O Si O O Si O Si Si O O Si O Si O O O O Si O O O O O Si O O Hf O O O O O O O O Hf Hf O Hf O O Hf O O O O O O O O O Hf Hf Hf Hf Hf Hf Hf O Hf O O O O O Hf Hf Hf Hf O O O Hf O O O Hf O O O Hf O O O O O Hf Hf O O O O Hf O Hf O O In In O P O O P O O O P P O O P P O O O O O O O O O O", "tags": "00101001100001000111111100000101000011100011011011010110011001000110111021122122111211212121211222121211122111121121221122221122221212211212122111111111111111111111111111", "positions_angstrom": [[4.132, 8.754, 5.896], [2.688, 8.373, 5.194], [2.593, 1.142, 9.823], [7.721, 10.191, 6.257], [2.088, 0.887, 13.068], [3.812, 10.216, 6.504], [1.936, 1.716, 6.014], [4.2, 3.954, 10.364], [2.907, 9.025, 12.296], [5.612, 3.394, 6.608], [0.353, 2.418, 8.104], [10.269, 0.332, 6.61], [8.254, 7.881, 8.431], [9.507, 2.784, 10.276], [8.756, 3.938, 7.866], [3.432, 5.638, 8.314], [9.342, 2.672, 8.697], [3.778, 2.838, 12.735], [2.271, 6.5, 12.109], [6.58, 3.047, 10.805], [3.351, 7.624, 11.635], [6.078, 5.565, 10.138], [8.516, 3.633, 12.528], [1.313, 6.15, 9.743], [0.407, 1.832, 6.566], [3.043, 1.366, 8.283], [9.001, 9.326, 8.414], [4.945, 4.82, 6.184], [0.233, 7.231, 5.515], [2.045, 2.548, 10.512], [9.237, 6.753, 5.954], [3.325, 7.792, 10.0], [8.638, 3.799, 6.239], [2.546, 6.866, 8.939], [3.883, 5.871, 6.759], [1.753, 7.31, 6.041], [0.934, 6.063, 11.319], [6.892, 3.44, 12.381], [4.035, 1.236, 10.65], [9.83, 2.774, 5.738], [2.514, 5.866, 5.864], [5.71, 3.415, 8.212], [8.797, 5.246, 10.526], [3.173, 1.796, 13.803], [7.04, 8.724, 6.038], [6.02, 4.803, 12.651], [1.685, 10.463, 10.495], [8.46, 1.379, 8.219], [5.7, 3.999, 9.764], [0.451, 4.568, 11.77], [4.424, 7.41, 6.784], [8.674, 6.748, 11.142], [5.634, 8.903, 5.234], [6.046, 6.125, 11.711], [9.498, 4.015, 11.308], [9.16, 6.843, 7.577], [8.917, 5.226, 5.526], [3.546, 2.737, 11.149], [8.063, 7.63, 9.962], [3.354, 1.25, 6.715], [6.888, 8.104, 7.559], [10.183, 7.085, 11.61], [7.098, 3.296, 5.942], [4.581, 2.198, 6.203], [8.854, 0.055, 7.369], [4.668, 2.69, 16.396], [6.549, 2.597, 13.703], [1.863, 7.658, 7.661], [7.44, 6.828, 12.176], [4.835, 7.137, 12.031], [1.707, 10.11, 12.119], [8.114, 7.74, 5.291], [9.182, 1.494, 24.752], [5.952, 1.905, 18.181], [5.188, 4.039, 18.553], [6.374, 1.492, 24.802], [9.183, 4.996, 24.75], [6.171, 0.124, 19.212], [1.444, 3.243, 22.99], [3.939, 8.493, 24.753], [5.115, 8.579, 20.395], [0.004, 4.337, 20.119], [1.604, 8.556, 19.535], [10.478, 10.241, 24.379], [7.139, 2.086, 16.621], [4.09, 3.314, 20.699], [3.934, 1.499, 24.748], [2.812, 5.091, 21.193], [7.811, 1.494, 23.279], [2.786, 1.542, 21.184], [3.975, 6.742, 22.793], [4.298, 0.837, 14.519], [9.189, 8.495, 24.752], [3.036, 6.43, 18.926], [1.953, 8.584, 17.44], [3.931, 4.997, 24.754], [6.372, 4.992, 24.803], [3.968, 3.25, 22.793], [6.742, 3.537, 15.444], [5.228, 6.743, 24.379], [4.489, 5.763, 17.305], [2.562, 4.994, 23.277], [9.359, 2.704, 19.807], [6.777, 4.904, 19.504], [4.177, 6.698, 20.687], [6.694, 3.244, 22.989], [10.48, 6.743, 24.374], [8.623, 0.879, 20.844], [7.5, 8.717, 17.281], [7.356, 2.892, 19.38], [0.19, 1.39, 19.358], [9.22, 3.242, 22.795], [1.47, 5.089, 18.832], [2.118, 1.47, 19.136], [7.81, 4.994, 23.278], [4.571, 0.192, 20.684], [9.222, 10.242, 22.795], [1.124, 4.994, 24.8], [4.43, 8.017, 17.292], [5.956, 8.79, 18.412], [1.123, 1.492, 24.806], [6.38, 8.495, 24.804], [6.697, 10.242, 22.987], [5.223, 3.244, 24.377], [5.792, 6.606, 18.827], [4.206, 1.732, 19.169], [6.698, 6.745, 22.992], [5.23, 10.242, 24.377], [1.447, 10.244, 22.99], [3.973, 10.24, 22.796], [5.34, 5.015, 20.969], [9.223, 6.745, 22.792], [5.45, 1.802, 21.301], [2.566, 8.495, 23.279], [2.56, 1.494, 23.28], [2.876, 4.348, 16.972], [0.469, 6.874, 19.512], [1.45, 6.745, 22.985], [7.989, 5.111, 21.12], [10.474, 3.242, 24.379], [2.41, 3.448, 19.373], [7.815, 8.494, 23.28], [1.13, 8.492, 24.802], [2.587, 8.111, 21.142], [9.705, 6.15, 20.854], [7.928, 9.244, 15.374], [2.63, 2.831, 14.95], [3.057, 8.15, 16.498], [9.508, 3.118, 17.832], [5.744, 5.197, 15.966], [9.188, 9.993, 21.148], [9.601, 10.407, 14.833], [9.101, 8.202, 13.987], [2.871, 10.105, 19.411], [9.274, 4.523, 17.239], [3.153, 2.928, 16.422], [5.13, 0.041, 16.858], [3.456, 9.274, 15.447], [4.784, 10.175, 15.419], [10.306, 9.195, 14.119], [2.365, 1.844, 17.134], [0.218, 9.674, 12.607], [0.166, 5.18, 17.224], [2.998, 6.743, 15.969], [0.013, 9.561, 20.552], [8.58, 4.404, 15.876], [8.222, 8.811, 21.122], [8.359, 5.325, 18.211], [1.03, 8.664, 14.753], [5.918, 9.471, 14.72]]}, "structure_after_r2SCAN": {"cell_angstrom": [10.5, 10.5, 30.0], "elements": "Si O Si O O O O O O Si O O Si O O O Si O O O Si O O O Si O O O O O Si O Si Si Si Si Si Si O O O O O Si Si O O O Si O O Si O Si Si O O Si O Si O O O O Si O O O O O Si O O Hf O O O O O O O O Hf Hf O Hf O O Hf O O O O O O O O O Hf Hf Hf Hf Hf Hf Hf O Hf O O O O O Hf Hf Hf Hf O O O Hf O O O Hf O O O Hf O O O O O Hf Hf O O O O Hf O Hf O O In In O P O O P O O O P P O O P P O O O O O O O O O O", "tags": "00101001100001000111111100000101000011100011011011010110011001000110111021122122111211212121211222121211122111121121221122221122221212211212122111111111111111111111111111", "positions_angstrom": [[4.132, 8.754, 5.896], [2.688, 8.373, 5.194], [2.616, 1.113, 9.82], [7.721, 10.191, 6.257], [2.08, 0.795, 13.004], [3.812, 10.216, 6.504], [1.936, 1.716, 6.014], [4.226, 3.91, 10.415], [2.946, 8.976, 12.253], [5.612, 3.394, 6.608], [0.353, 2.418, 8.104], [10.269, 0.332, 6.61], [8.254, 7.881, 8.431], [9.508, 2.758, 10.278], [8.756, 3.938, 7.866], [3.432, 5.638, 8.314], [9.342, 2.672, 8.697], [3.78, 2.751, 12.78], [2.302, 6.452, 12.093], [6.62, 3.004, 10.762], [3.388, 7.566, 11.622], [6.09, 5.528, 10.137], [8.545, 3.627, 12.533], [1.311, 6.156, 9.736], [0.407, 1.832, 6.566], [3.043, 1.366, 8.283], [9.001, 9.326, 8.414], [4.945, 4.82, 6.184], [0.233, 7.231, 5.515], [2.065, 2.503, 10.533], [9.237, 6.753, 5.954], [3.365, 7.756, 9.993], [8.638, 3.799, 6.239], [2.546, 6.866, 8.939], [3.883, 5.871, 6.759], [1.753, 7.31, 6.041], [0.954, 6.035, 11.313], [6.927, 3.364, 12.337], [4.058, 1.203, 10.645], [9.83, 2.774, 5.738], [2.514, 5.866, 5.864], [5.71, 3.415, 8.212], [8.821, 5.216, 10.507], [3.177, 1.641, 13.787], [7.04, 8.724, 6.038], [6.062, 4.726, 12.644], [1.712, 10.407, 10.442], [8.46, 1.379, 8.219], [5.706, 3.969, 9.763], [0.484, 4.536, 11.752], [4.424, 7.41, 6.784], [8.693, 6.714, 11.132], [5.634, 8.903, 5.234], [6.069, 6.061, 11.713], [9.525, 3.996, 11.299], [9.16, 6.843, 7.577], [8.917, 5.226, 5.526], [3.56, 2.686, 11.185], [8.087, 7.614, 9.964], [3.354, 1.25, 6.715], [6.888, 8.104, 7.559], [10.2, 7.043, 11.608], [7.098, 3.296, 5.942], [4.581, 2.198, 6.203], [8.854, 0.055, 7.369], [4.372, 2.211, 16.524], [6.621, 2.471, 13.629], [1.863, 7.658, 7.661], [7.462, 6.764, 12.171], [4.859, 7.067, 12.047], [1.722, 10.026, 12.058], [8.114, 7.74, 5.291], [9.141, 1.136, 24.631], [5.791, 1.62, 18.041], [5.009, 3.742, 18.532], [6.332, 1.134, 24.681], [9.142, 4.638, 24.628], [6.057, -0.182, 19.041], [1.402, 2.885, 22.869], [3.897, 8.135, 24.632], [5.132, 8.273, 20.259], [-0.079, 4.254, 20.34], [1.766, 8.107, 19.273], [10.436, 9.883, 24.257], [7.033, 1.985, 16.506], [4.08, 2.949, 20.583], [3.892, 1.141, 24.627], [2.732, 4.849, 21.023], [7.769, 1.136, 23.158], [2.763, 1.187, 21.112], [3.933, 6.384, 22.672], [4.33, 0.628, 14.39], [9.148, 8.137, 24.631], [2.953, 6.32, 18.862], [2.067, 8.339, 17.168], [3.889, 4.639, 24.632], [6.331, 4.634, 24.682], [3.927, 2.892, 22.672], [7.048, 3.441, 15.337], [5.186, 6.385, 24.258], [4.386, 5.418, 17.178], [2.521, 4.636, 23.156], [9.172, 2.636, 20.128], [6.644, 4.578, 19.402], [4.195, 6.438, 20.597], [6.652, 2.886, 22.868], [10.439, 6.385, 24.253], [8.417, 0.545, 20.811], [7.54, 8.447, 17.182], [7.204, 2.617, 19.3], [0.122, 1.449, 19.852], [9.178, 2.884, 22.674], [1.467, 4.822, 19.193], [1.907, 1.164, 19.171], [7.769, 4.636, 23.157], [4.487, -0.151, 20.546], [9.181, 9.884, 22.674], [1.082, 4.636, 24.679], [4.484, 7.674, 17.09], [5.955, 8.485, 18.258], [1.082, 1.134, 24.685], [6.338, 8.137, 24.683], [6.655, 9.884, 22.866], [5.181, 2.886, 24.255], [5.691, 6.286, 18.724], [4.069, 1.392, 19.074], [6.657, 6.387, 22.871], [5.189, 9.884, 24.256], [1.405, 9.886, 22.869], [3.932, 9.882, 22.675], [5.292, 4.703, 20.91], [9.182, 6.387, 22.671], [5.401, 1.448, 21.159], [2.524, 8.137, 23.158], [2.518, 1.136, 23.158], [2.784, 4.079, 16.945], [0.383, 6.751, 19.541], [1.408, 6.387, 22.864], [7.925, 4.665, 21.006], [10.432, 2.884, 24.258], [2.348, 3.103, 19.382], [7.774, 8.136, 23.159], [1.089, 8.134, 24.681], [2.632, 7.842, 21.034], [9.332, 6.111, 20.572], [8.011, 9.067, 15.317], [2.504, 2.527, 14.968], [3.15, 7.852, 16.238], [9.442, 2.997, 18.091], [5.769, 4.785, 15.993], [9.149, 9.706, 21.005], [9.708, 10.21, 14.836], [9.179, 8.037, 13.934], [2.749, 9.829, 19.291], [9.353, 4.386, 17.457], [2.917, 2.611, 16.479], [5.174, -0.281, 16.681], [3.629, 8.932, 15.171], [4.873, 9.938, 15.215], [10.388, 9.028, 14.046], [1.949, 1.667, 17.182], [0.237, 9.569, 12.546], [0.247, 4.992, 17.491], [3.06, 6.437, 15.727], [-0.047, 9.391, 20.347], [8.759, 4.304, 16.04], [8.247, 8.431, 20.976], [8.382, 5.25, 18.358], [1.135, 8.471, 14.601], [6.069, 9.349, 14.512]]}, "run_times": ["melt and quench of 2 cells with the learned potential PET-MAD, 64 runs (170 atoms): 2,141 to 4,055 s each on 4 vCPUs (AMD EPYC, Intel Xeon).", "r²SCAN relaxation, 128 runs (170 atoms): 120 to 1,456 s each on 16 vCPUs (AMD EPYC, Intel Xeon).", "HSE06 single point, 4 runs (170 atoms): 403 to 1,291 s each on 16 vCPUs (AMD EPYC, Intel Xeon)."]}